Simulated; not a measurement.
{"formula": "Y3Al5O12", "space_group": "Ia-3d", "property": "point defect", "of": {"defect": "W on Y's site"}, "method": {"name": "DD-RSH-CAM supercell at one k-point, with the atoms relaxed from where r²SCAN left them after a search in PBEsol, and corrected for its size, with r²SCAN's changes of energy in a larger supercell of 160 atoms", "program": "VASP 6.6.1, with our DFT code for the band gap and the permittivities, and pydefect 0.10.1 for the correction", "known_error": "Only four levels of V to Ni in semiconductors were checked, which were 0.5 eV from measured ones on average and up to 1.2; those tests had no larger supercell, no relaxation in the hybrid and no 4d or 5d guest. This method failed a later check on impurities of many sorts, though it would have passed without the cases in Ge. It missed 6 of 24 measured levels, and we allowed at most a fifth. With each missed one put at a band edge, it was off by 19% of the gap on average, and a guess of mid-gap by 28%. That leaves out 82 more, which it hadn't settled or hadn't been run for. Of the 17 in hosts other than Ge it missed 3, and was off by 14%, against that guess's 25%."}, "notes": ["Where W has a partly filled d or f shell, its levels are less sure, since its starting structures and spins come from semilocal functionals, and a hybrid too can misplace such a shell.", "Each charge's spin was chosen at a k-point that splits degenerate levels, and in PBEsol unless another came close there, so a higher one may be the true one. Only the nearest neighbours are listed, so longer bonds may be left out.", "Spin–orbit coupling is left out, though it is strong in the 5d shell of W, so any level or spin that involves that shell is less sure.", "The remaining notes are on the crystal's structure and ground state.", "The gap in r²SCAN is typically 20 to 30% too narrow, by our tests."], "caution": "Some of these results are doubtful; see the notes after them.", "values": {"host_band_gap_eV": 8.15, "stable_charges": [3, 2, 1, 0, -1], "transition_levels": [{"charges": "+3/+2", "above_valence_band_eV": 2.13, "below_conduction_band_eV": 6.01}, {"charges": "+2/+1", "above_valence_band_eV": 3.69, "below_conduction_band_eV": 4.45}, {"charges": "+1/0", "above_valence_band_eV": 5.69, "below_conduction_band_eV": 2.46}, {"charges": "0/-1", "above_valence_band_eV": 7.04, "below_conduction_band_eV": 1.1}], "capture_of_a_carrier": {"charge_before": 2, "captures": "electron", "zero_phonon_line_eV": 4.45, "relaxation_energy_eV": 1.4, "mean_phonon_energy_meV": 74, "huang_rhys_factor": 18.9, "classical_barrier_to_nonradiative_capture_eV": 1.66, "emission_peak_if_radiative_eV": 3.05, "emission_width_at_300_K_eV": 0.8}}, "structure": {"cell": {"a": 12.01}, "sites": [["Y", "24c", 0.125, 0, 0.25], ["Al", "16a", 0, 0, 0], ["Al", "24d", 0.375, 0, 0.25], ["O", "96h", 0.0307, 0.0504, 0.6489]], "relaxed_in": "r²SCAN", "starting_structure": "a measured one from the Crystallography Open Database"}, "ground_state": {"method": "r²SCAN", "program": "our DFT code", "energy_above_hull_meV_per_atom": 0, "magnetic_order": "none"}, "notes_on_the_results": {"notes": ["Charges from +3 to −1 were calculated, in a supercell of 80 atoms whose images lie 10.4 Å apart. There, at one mean-value k-point, away from Γ, VASP relaxed 22 defect structures with PBEsol, and then, with r²SCAN, the best at each charge that the defect held. A relaxation stops, often at its first step in the second functional, once it is predicted to gain under 4 meV more in the first or 8 meV in the second, and that gain is counted. One that runs out of steps may have up to 50 meV left. The size correction (after Kumagai and Oba) uses a static permittivity of 11.1.", "VASP then relaxed the perfect cell and five of the defect's structures in DD-RSH-CAM, on the same lattice. The perfect cell's atoms moved by up to 0.02 Å, which gained 0.06 eV, and the defect's structures were given the same moves beforehand. The valence-band top is the perfect cell's highest level, moved by r²SCAN's step from its k-point to the true top. The gap of 8.15 eV is DD-RSH-CAM's by our DFT code on r²SCAN's structure, plus the 0.04 eV by which relaxing widened it at the cell's k-point. DD-RSH-CAM's share of exact exchange falls from 100% at short range to 29% at long range, which is the inverse of the crystal's electronic permittivity, and is half way between at 0.3 Å.", "With r²SCAN, VASP also relaxed the states that are stable or nearly so in a larger supercell, of 160 atoms whose images lie 12.0 Å apart, and corrected them likewise. That changed their energies by −0.11 eV at +3, −0.07 eV at +2, −0.05 eV at +1, −0.03 eV at 0 and −0.04 eV at −1. DD-RSH-CAM wasn't run in that cell, and its energies at those charges are given the same changes.", "As the Fermi level rises through the gap, the defect's charge goes from +3 to +2, then +1, then 0, then −1. (+3/+2) lies 2.13 eV above the valence-band top and 6.01 eV below the conduction-band bottom. (+2/+1) lies 3.69 eV above the valence-band top and 4.45 eV below the conduction-band bottom. (+1/0) lies 5.69 eV above the valence-band top and 2.46 eV below the conduction-band bottom. (0/−1) lies 7.04 eV above the valence-band top and 1.10 eV below the conduction-band bottom.", "Counting from the valence-band top, the study from r²SCAN's energies, in HSE06's gap of 6.3 eV, has (+3/+2) at 1.59 eV; (+2/+1) at 2.96 eV; (+1/0) at 4.68 eV; (0/−1) at 5.89 eV. That puts (+3/+2) 4.67 eV, (+2/+1) 3.30 eV, (+1/0) 1.57 eV and (0/−1) 0.37 eV below HSE06's conduction-band bottom.", "At a charge of +3, it has 8 O at 2.03 to 2.19 Å, where Y had 8 O at 2.30 to 2.45 Å. At a charge of +2, with one unpaired electron and 97% of the atoms' spin on one W, it has 8 O at 2.07 to 2.24 Å, where Y had 8 O at 2.30 to 2.45 Å. At a charge of +1, with two unpaired electrons and 95% of the atoms' spin on one W, it has 8 O at 2.16 to 2.30 Å, where Y had 8 O at 2.30 to 2.45 Å. At a charge of 0, with one unpaired electron and 95% of the atoms' spin on one W, it has 8 O at 2.23 to 2.38 Å, where Y had 8 O at 2.30 to 2.45 Å. At a charge of −1, it has 8 O at 2.27 to 2.65 Å, where Y had 8 O at 2.30 to 2.45 Å.", "The defect's own relaxation in DD-RSH-CAM gained 0.05 eV at +3, 0.03 eV at +2, 0.01 eV at +1, 0.01 eV at 0 and 0.03 eV at −1.", "At a charge of +2 the defect can capture an electron from the conduction-band bottom, which frees 4.45 eV. The atoms then move, by 1.7 amu^½ Å in mass-weighted distance, and give 1.40 eV to phonons, so the emission peaks at 3.05 eV. Of that relaxation, 0.43 eV is the correction for the cell's size, mostly for the ions' polarisation beyond it. The motion and its forces are only those within the cell. By the forces that set off that motion, the phonons' mean energy is 74 meV, and so the Huang–Rhys factor is 19. That makes the band 0.76 eV wide at half its height in the cold, and 0.80 eV at 300 K. The two states' parabolas cross 1.7 eV up, which is the classical barrier to capture without light. Any error in DD-RSH-CAM's gap passes into these energies. Stiff modes rule the phonons' mean energy, so the Huang–Rhys factor is a lower bound. This isn't the light of a transition within W's own d or f shells, which wasn't calculated. This hybrid's light wasn't checked against measurement.", "In the study in r²SCAN, the last electron at a charge of −1 is bound hardly more deeply, if at all, than one that traps itself in the perfect crystal, which gains perhaps 0.25 eV with its self-interaction avoided. So it may belong or pass to the host, and that charge may not be stable. In our tests on nine oxides of Zn, Cd or main-group metals, DD-RSH-CAM's gap was always wider than the measured one, by 0.7 eV on average. So this gap may be too wide, and levels may lie nearer one edge or both than is given.", "The functionals r²SCAN, HSE06 and DD-RSH-CAM agree that this defect can turn positive (a donor level) or negative (an acceptor level), and that it is stable at a charge of +3, +2, +1, 0 and −1. A level counts here however deep it is, and needn't dope the crystal. Of the levels that can be compared, (0/−1) differs most: r²SCAN, HSE06 and DD-RSH-CAM put it 94%, 93% and 86% of the way up their gaps, and differ by 8% of the gap. These results aren't independent: each hybrid starts from r²SCAN's structures and spins and tries no other charge, and r²SCAN takes HSE06's band edges.", "Across a series of dopants on Y's site in this crystal, r²SCAN, HSE06 and DD-RSH-CAM agree on the trend of the levels that all three give as values. Among 6 dopants, 28 pairs of those levels have the same charges and lie at least 5% of the gap apart in some functional, and all three put 28 of these pairs in the same order. That leaves out any level that one of them doesn't settle, on which they may agree less. On whether a dopant can turn positive, negative, both or neither anywhere in the gap, they agree for 5 of the 6 whose stable charges all three give."]}, "run_times": {"this_property": ["Our DFT code, r²SCAN DFPT permittivity and Born charges with their ground state (80 atoms, 3×3×3 k-mesh, further k-points of its own for the field's response): 52 s on 16 vCPUs (Intel Xeon).", "Our DFT code, RPA@r²SCAN dielectric matrix at one q-point with its ground state (80 atoms, 1 k-point, 3,614 empty bands, 100 eV screening cutoff): 3.1 min on 16 vCPUs (AMD EPYC).", "Our DFT code, DD-RSH-CAM single point (80 atoms, 2×2×2 k-mesh): 2.1 min on 16 vCPUs (AMD EPYC).", "Our DFT code, DD-RSH-CAM's screened stand-in single point with band energies (80 atoms, 2×2×2 k-mesh, bands at 1 k-point): 2.2 min on 32 vCPUs (AMD EPYC).", "Our DFT code, r²SCAN single point (80 atoms, 3×3×3 k-mesh): 9 s on 16 vCPUs (AMD EPYC).", "Our DFT code, HSE06 single point with band energies (80 atoms, 2×2×2 k-mesh, bands at 1 k-point): 2.5 min on 32 vCPUs (AMD EPYC).", "Our DFT code, r²SCAN single point with band energies (80 atoms, 3×3×3 k-mesh, bands at 4 k-points): 14 s on 16 vCPUs (AMD EPYC).", "Our DFT code, r²SCAN DFPT Γ-point phonons, permittivity and Born charges with their ground state (80 atoms, 3×3×3 k-mesh, further k-points of its own for the field's response): 4.8 min on 16 vCPUs (AMD EPYC).", "pydefect, finite-size charge corrections, 33 runs: 1 to 4 s each on 4 vCPUs, summing to 75 s.", "Its runs, timed or not, include those on the perfect crystal, and the semilocal search for the defect's structures."]}}